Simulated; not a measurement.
{"formula": "TlAg2CuF8", "space_group": "I-4", "property": "magnetic ground state among collinear orders", "method": {"name": "r²SCAN", "program": "dft", "known_error": "On insulators without a U in our tests, it told rightly whether a magnet has a net moment or is an antiferromagnet in 124 of 135, missed measured ordered moments by 0.4 μB on average, and gave an order to 9 of 22 that really have none. Its competing phases and elements may have used any of our builds. Put on one zero, their energies agreed within 0.13 meV per atom in nine of ten, but about one magnetic run in fifty ended in another state."}, "notes": ["The moments are spins alone, and a site's is that within a sphere whose radius is about 0.4 of its atom's shortest bond.", "A label such as Ag1 counts that element's sites, in the structure's order.", "The values with spin–orbit coupling rest on a further run, with no atom moved and the spins started along c. All the others leave it out."], "caution": "Some of these results are doubtful; see the notes after them.", "values": {"magnetic_order": "ferromagnetic", "kind_of_order_is_decided_in_this_method": true, "net_moment_μB_per_formula_unit": 2.0, "magnetisation_T": 0.15, "site_moments_μB": {"Ag1": 0.45, "Ag2": 0.19, "Cu": 0.75, "F1": 0.06, "F2": 0.09}, "with_spin_orbit": {"sizes_of_spin_moments_μB": {"Ag": {"from": 0.17, "to": 0.44}, "Cu": 0.75}, "net_spin_moment_μB_per_formula_unit": 1.96}, "without_it_on_the_same_k_points": {"sizes_of_spin_moments_μB": {"Ag": {"from": 0.19, "to": 0.45}, "Cu": 0.75}, "net_spin_moment_μB_per_formula_unit": 2.0}, "list_of_orders": [{"order": "parallel spins", "energy_meV_per_magnetic_atom": 0}, {"order": "spins opposed in all of the Ag1–Cu pairs at 3.76 Å, none of the Ag1–Ag1 pairs at 5.70 Å and none of the Cu–Cu pairs at 5.70 Å", "energy_meV_per_magnetic_atom": 1.6}, {"order": "spins opposed in 1/4 of the Ag1–Cu pairs at 3.76 Å, half of the Ag1–Ag1 pairs at 5.70 Å and half of the Cu–Cu pairs at 5.70 Å", "energy_meV_per_magnetic_atom": 2.8}]}, "structure": {"cell": {"a": 5.7, "c": 9.782}, "sites": [["Tl", "2a", 0, 0, 0], ["Ag", "2b", 0, 0, 0.5], ["Ag", "2c", 0, 0.5, 0.25], ["Cu", "2d", 0, 0.5, 0.75], ["F", "8g", 0.1113, 0.1991, 0.7985], ["F", "8g", 0.1765, 0.3333, 0.0506]], "relaxed_in": "r²SCAN", "starting_structure": "a calculated one from the Alexandria database"}, "ground_state": {"method": "r²SCAN", "program": "dft", "energy_above_hull_meV_per_atom": 72}, "notes_on_the_results": {"notes": ["By their coarse meshes of k-points, the list's energies can be several meV off.", "This is the lowest state found from 13 collinear starts. The list's distances and energies, per magnetic atom, are from rougher runs with fewer k-points, on the structure relaxed from parallel spins. With the full k-points, and relaxed only where that promised a gain, the best other state lies 1.6 meV per magnetic atom higher. The list leaves out further states, from +3.3 up. The atoms that count as magnetic here are half of the Ag and all of the Cu.", "Without a U, the gap in r²SCAN of a compound with moments on an open d shell can be several times too narrow."]}}